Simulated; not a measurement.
{"material": "amorphous SiO₂/largely crystalline HfO₂ with an oxide layer of 75% Ce and 25% Eu", "family": "dipole layers between amorphous silica and largely crystalline hafnia", "design": {"dopant": "Eu", "codopant": "Ce", "share": 75}, "added_cations_1e14_per_cm2": {"Ce": 5.44, "Eu": 1.81}, "method": "Learned potentials made this structure. NEP89 quenched the two films, and PET-MAD relaxed them, and then, with every mass set to 25 u, melted the middle of the stack at 5000 K, held it at 3200 K for 4.5 ps, cooled it to 1400 K in 9 ps and then to 100 K, and relaxed it. r²SCAN in VASP at 420 eV (PAW, Γ point, dipole correction) then relaxed it for up to 12 steps, towards 0.12 eV/Å. Atoms tagged 0 stayed where the potentials put them, and those tagged 2 moved as one body. A threshold shift is the vacuum step of a blank, which is the same stack with a layer of HfO₂, less this stack's. The learned potential is poor for open 4f shells, so it melted Y in place of Eu, and only the DFT relaxation tells the two apart. There Eu is trivalent, with its 4f electrons held in the core, so their levels are left out of the gap. Our DFT code has no PAW file of Eu, Gd or Yb with 4f in the core, so VASP calculated these cells. The undoped ones are our DFT code's.", "check_against_measurements": "This method missed its check: for six elements, differences between mean shifts were 0.32 V off, where 0.25 was allowed and predicting no change gives 0.44. That supports a large change's direction, and not its size. The other quantities are unchecked. No measured shift was compared for Ce. No measured shift was compared for Eu.", "limits": "There is no silicon channel, gate metal or fixed charge, and the layer was put at the interface by hand. The potentials have no explicit long-range electrostatics. PET-MAD's energies favour large dipoles more than r²SCAN's do, so it probably exaggerates differences between layers. The slab's free faces can set its gap. The melt's height is fixed by an assumed volume for each oxide, which the added thickness mostly repeats.", "note": "This is one small glass. Its step scatters from glass to glass by 0.6 to 1.2 V, depending on the layer, so only the mean of many is a prediction. A state's shares are of its weight inside VASP's PAW spheres, and another division would give other shares.", "zero_of_the_shifts": "The blank only adds HfO₂ to HfO₂, which should shift nothing, yet its vacuum step lies 0.26 ± 0.05 V from that of the stack with no layer, for an unknown cause. So the zero of these shifts is unsure by about that much, and those from the blank were mostly more negative than the measured ones.", "threshold_shift_of_all_cells_V": {"mean": -0.483, "standard_error": 0.062, "cells": 123, "mean_from_the_stack_with_no_layer": -0.203}, "r2SCAN": {"vacuum_step_hafnia_less_silica_eV": -0.236, "slab_gap_eV": 0.643, "highest_filled_state_shares": {"O": 0.95, "Si": 0.0, "Hf": 0.05, "Ce": 0.0, "Eu": 0.0}, "lowest_empty_state_shares": {"O": 0.01, "Si": 0.0, "Hf": 0.0, "Ce": 0.99, "Eu": 0.0}, "threshold_shift_V": -1.153, "largest_force_left_eV_per_angstrom": 0.104, "dopants": {"Ce": {"effective_coordination_number": 4.26, "oxygen_bond_angstrom": 2.193, "share_of_its_oxygens_on_Si": 0.3, "share_of_its_oxygens_on_Hf": 0.63}, "Eu": {"effective_coordination_number": 5.87, "oxygen_bond_angstrom": 2.344, "share_of_its_oxygens_on_Si": 0.17, "share_of_its_oxygens_on_Hf": 0.67}}, "Si_O_Si_bridges": 44, "oxygens_on_one_Si": 8, "O_O_bonds": 0}, "structure_from_the_learned_potentials": {"cell_angstrom": [10.5, 10.5, 29.0], "elements": "O O O Si O O Si Si O O O O O O Si O O Si Si O O O Si O O Si Si Si Si O O O Si Si O O O O O O O O O Si O Si O O O O O O Si Si Si O Si O Si O Si O O Si O Si Si O O O O O O O Hf O O O Hf O O O Hf O O O O Hf Hf Hf O Hf Hf Hf O Hf Hf O Hf O Hf Hf O O O Hf Hf O O O O O Hf O O O Hf O O O Hf Hf O Hf O Hf Hf O O O O O O O O O Hf O O O O O O O O O O Ce Ce Ce O Eu O Eu O Ce O Ce O O O O Ce O O O O", "tags": "00101011101100111000011000001111010101111000110011001100011111110000110021212221121112122211212111211121221221111212221222212111111222112222121211111111111111111111111", "positions_angstrom": [[1.993, 1.491, 8.668], [4.124, 2.274, 7.271], [0.008, 1.298, 11.792], [9.264, 4.665, 5.747], [8.705, 8.973, 9.798], [5.684, 2.677, 5.24], [4.814, 10.043, 9.347], [3.68, 6.123, 11.678], [0.607, 3.725, 10.943], [8.797, 4.752, 7.301], [6.228, 9.514, 9.988], [0.843, 8.173, 9.952], [2.145, 7.383, 7.731], [10.11, 0.345, 8.423], [6.109, 5.612, 10.016], [0.008, 7.931, 12.564], [3.513, 3.338, 9.617], [0.971, 0.713, 7.66], [4.201, 2.12, 5.665], [4.209, 0.537, 5.303], [8.827, 8.846, 5.756], [2.57, 2.702, 18.607], [8.689, 10.404, 9.029], [0.707, 1.694, 6.378], [6.186, 9.282, 5.736], [2.077, 8.446, 6.498], [9.853, 7.606, 6.066], [4.667, 9.713, 6.124], [3.948, 2.25, 10.77], [4.328, 7.532, 12.231], [6.757, 7.01, 9.437], [6.512, 4.503, 8.897], [0.854, 7.152, 8.696], [10.075, 4.749, 10.243], [7.365, 2.613, 7.37], [6.793, 5.316, 11.46], [4.688, 10.034, 7.712], [3.748, 9.098, 10.135], [2.154, 9.07, 12.13], [8.33, 2.743, 12.397], [2.552, 1.963, 11.623], [10.065, 7.369, 7.692], [2.804, 2.816, 5.092], [7.881, 3.848, 8.288], [4.567, 1.036, 9.891], [7.981, 6.226, 12.122], [1.689, 9.894, 7.103], [1.978, 3.761, 7.369], [0.516, 5.657, 9.266], [4.523, 5.773, 10.313], [3.549, 8.567, 5.823], [7.71, 10.076, 7.76], [1.068, 2.573, 11.955], [1.216, 7.836, 11.496], [2.926, 2.761, 8.238], [8.186, 3.61, 5.073], [1.425, 3.113, 5.984], [8.341, 1.06, 10.139], [7.295, 8.313, 10.242], [9.331, 5.751, 11.304], [3.772, 9.005, 11.782], [2.116, 6.504, 11.403], [4.985, 2.712, 11.883], [8.816, 1.415, 11.682], [9.304, 6.249, 5.33], [7.235, 2.443, 5.748], [7.643, 9.903, 6.149], [7.726, 0.898, 5.457], [8.955, 3.779, 9.524], [3.609, 4.935, 12.729], [0.268, 4.088, 5.413], [0.856, 7.983, 5.515], [8.425, 4.637, 23.874], [9.126, 9.345, 15.058], [1.881, 2.884, 23.498], [0.518, 0.758, 15.112], [8.423, 1.138, 23.87], [0.409, 9.886, 22.113], [9.796, 8.135, 22.399], [0.633, 6.797, 16.695], [7.548, 4.972, 16.32], [0.407, 2.887, 22.111], [3.415, 9.961, 19.739], [7.368, 7.736, 17.019], [9.708, 1.055, 20.152], [3.132, 9.892, 21.915], [6.092, 1.718, 14.346], [1.882, 9.885, 23.5], [1.882, 6.384, 23.494], [7.132, 6.385, 23.502], [1.947, 9.104, 18.525], [0.432, 3.029, 15.39], [4.548, 8.137, 22.396], [0.603, 2.47, 19.204], [3.176, 8.137, 23.866], [2.562, 7.55, 16.76], [0.627, 5.477, 18.398], [5.817, 9.102, 15.294], [7.128, 2.885, 23.499], [5.282, 5.212, 17.676], [9.253, 0.323, 16.457], [7.217, 4.671, 18.26], [0.733, 1.136, 23.926], [4.398, 4.75, 20.297], [3.176, 4.635, 23.864], [9.795, 1.135, 22.399], [8.146, 7.808, 18.995], [5.984, 8.139, 23.927], [5.658, 2.884, 22.108], [2.316, 9.274, 15.695], [9.054, 2.226, 15.562], [4.305, 0.001, 17.901], [4.141, 2.905, 19.686], [3.134, 6.387, 21.91], [9.928, 4.732, 15.012], [5.66, 6.387, 22.112], [4.543, 1.135, 22.399], [0.735, 4.638, 23.924], [0.322, 4.325, 19.991], [8.383, 9.886, 21.915], [7.131, 9.886, 23.498], [9.794, 4.636, 22.399], [8.426, 8.135, 23.872], [4.552, 6.448, 19.178], [0.735, 8.133, 23.925], [0.221, 9.834, 19.406], [5.992, 9.408, 17.305], [0.562, 3.776, 17.39], [5.6, 4.396, 14.6], [7.366, 0.519, 17.176], [6.886, 9.37, 19.169], [8.382, 6.386, 21.916], [0.41, 6.385, 22.105], [5.983, 4.635, 23.923], [4.641, 1.06, 20.305], [6.009, 2.964, 18.88], [4.547, 4.635, 22.394], [5.982, 1.135, 23.925], [3.129, 2.881, 21.911], [3.174, 1.137, 23.874], [9.117, 6.003, 18.255], [8.38, 2.889, 21.914], [9.815, 8.21, 20.21], [5.662, 9.886, 22.106], [4.621, 10.126, 12.525], [2.54, 6.248, 18.51], [7.547, 7.798, 11.779], [6.43, 10.331, 13.717], [2.433, 0.602, 16.649], [4.142, 3.222, 13.829], [9.443, 9.325, 17.936], [7.7, 3.588, 14.357], [2.572, 2.42, 15.601], [5.51, 6.325, 15.803], [1.095, 3.076, 13.473], [9.129, 6.533, 15.779], [6.739, 6.351, 19.401], [0.05, 9.872, 13.533], [4.578, 7.806, 17.521], [3.416, 6.419, 15.493], [1.739, 0.71, 19.951], [7.965, 6.017, 13.718], [7.476, 1.404, 19.448], [8.526, 3.016, 18.725], [4.317, 8.218, 20.224], [0.304, 1.007, 17.706], [8.482, 0.097, 12.615]]}, "structure_after_r2SCAN": {"cell_angstrom": [10.5, 10.5, 29.0], "elements": "O O O Si O O Si Si O O O O O O Si O O Si Si O O O Si O O Si Si Si Si O O O Si Si O O O O O O O O O Si O Si O O O O O O Si Si Si O Si O Si O Si O O Si O Si Si O O O O O O O Hf O O O Hf O O O Hf O O O O Hf Hf Hf O Hf Hf Hf O Hf Hf O Hf O Hf Hf O O O Hf Hf O O O O O Hf O O O Hf O O O Hf Hf O Hf O Hf Hf O O O O O O O O O Hf O O O O O O O O O O Ce Ce Ce O Eu O Eu O Ce O Ce O O O O Ce O O O O", "tags": "00101011101100111000011000001111010101111000110011001100011111110000110021212221121112122211212111211121221221111212221222212111111222112222121211111111111111111111111", "positions_angstrom": [[1.993, 1.491, 8.668], [4.124, 2.274, 7.271], [0.106, 1.243, 11.65], [9.264, 4.665, 5.747], [8.735, 8.95, 9.775], [5.684, 2.677, 5.24], [4.844, 10.017, 9.333], [3.729, 6.072, 11.626], [0.673, 3.7, 10.902], [8.797, 4.752, 7.301], [6.244, 9.467, 10.006], [0.846, 8.145, 9.97], [2.145, 7.383, 7.731], [10.11, 0.345, 8.423], [6.127, 5.606, 9.981], [0.049, 7.808, 12.575], [3.565, 3.333, 9.595], [0.971, 0.713, 7.66], [4.201, 2.12, 5.665], [4.209, 0.537, 5.303], [8.827, 8.846, 5.756], [2.854, 2.572, 18.436], [8.7, 10.382, 9.007], [0.707, 1.694, 6.378], [6.186, 9.282, 5.736], [2.077, 8.446, 6.498], [9.853, 7.606, 6.066], [4.667, 9.713, 6.124], [4.043, 2.229, 10.71], [4.361, 7.496, 12.182], [6.815, 6.984, 9.397], [6.512, 4.488, 8.881], [0.854, 7.152, 8.696], [10.109, 4.709, 10.219], [7.365, 2.613, 7.37], [6.8, 5.312, 11.431], [4.688, 10.034, 7.712], [3.757, 9.1, 10.123], [2.166, 8.982, 12.108], [8.486, 2.736, 12.264], [2.647, 1.909, 11.537], [10.065, 7.369, 7.692], [2.804, 2.816, 5.092], [7.881, 3.848, 8.288], [4.65, 1.022, 9.833], [8.012, 6.181, 12.1], [1.689, 9.894, 7.103], [1.978, 3.761, 7.369], [0.526, 5.647, 9.249], [4.543, 5.792, 10.23], [3.549, 8.567, 5.823], [7.71, 10.076, 7.76], [1.164, 2.515, 11.865], [1.237, 7.733, 11.488], [2.926, 2.761, 8.238], [8.186, 3.61, 5.073], [1.425, 3.113, 5.984], [8.334, 1.038, 10.098], [7.334, 8.278, 10.216], [9.356, 5.703, 11.285], [3.782, 8.968, 11.763], [2.156, 6.427, 11.365], [5.102, 2.652, 11.815], [8.918, 1.38, 11.59], [9.304, 6.249, 5.33], [7.235, 2.443, 5.748], [7.643, 9.903, 6.149], [7.726, 0.898, 5.457], [8.981, 3.752, 9.502], [3.726, 4.858, 12.638], [0.268, 4.088, 5.413], [0.856, 7.983, 5.515], [8.928, 4.314, 23.558], [9.33, 9.239, 14.936], [2.384, 2.561, 23.182], [0.766, 0.587, 14.952], [8.926, 0.814, 23.554], [0.912, 9.562, 21.797], [10.298, 7.811, 22.083], [0.906, 6.631, 16.573], [7.83, 4.802, 16.187], [0.91, 2.563, 21.795], [3.805, 9.679, 19.483], [7.718, 7.572, 16.873], [10.13, 0.81, 19.91], [3.635, 9.569, 21.599], [6.228, 1.526, 14.255], [2.384, 9.562, 23.184], [2.384, 6.06, 23.178], [7.635, 6.061, 23.186], [2.291, 8.854, 18.296], [0.642, 2.855, 15.338], [5.05, 7.814, 22.081], [0.927, 2.292, 19.027], [3.678, 7.814, 23.55], [2.836, 7.346, 16.6], [0.884, 5.343, 18.299], [6.116, 8.867, 15.125], [7.631, 2.561, 23.183], [5.577, 5.004, 17.475], [9.51, 0.15, 16.35], [7.464, 4.468, 18.094], [1.236, 0.813, 23.61], [4.85, 4.422, 20.009], [3.679, 4.311, 23.549], [10.298, 0.812, 22.083], [8.467, 7.582, 18.848], [6.487, 7.815, 23.611], [6.16, 2.561, 21.793], [2.573, 9.074, 15.551], [9.296, 2.031, 15.47], [4.616, -0.211, 17.638], [4.458, 2.592, 19.471], [3.637, 6.063, 21.595], [10.136, 4.544, 14.867], [6.163, 6.063, 21.796], [5.046, 0.811, 22.083], [1.237, 4.314, 23.608], [0.55, 4.132, 19.839], [8.886, 9.562, 21.6], [7.634, 9.562, 23.183], [10.296, 4.312, 22.083], [8.929, 7.812, 23.556], [4.81, 6.171, 18.979], [1.238, 7.809, 23.609], [0.609, 9.576, 19.23], [6.31, 9.172, 17.153], [0.82, 3.665, 17.269], [5.753, 4.193, 14.51], [7.625, 0.318, 17.024], [7.201, 9.14, 18.983], [8.885, 6.062, 21.6], [0.913, 6.061, 21.789], [6.486, 4.312, 23.608], [5.083, 0.753, 20.006], [6.344, 2.707, 18.639], [5.049, 4.312, 22.079], [6.484, 0.811, 23.609], [3.632, 2.557, 21.596], [3.677, 0.813, 23.558], [9.39, 5.816, 18.057], [8.882, 2.565, 21.599], [10.286, 7.855, 19.909], [6.165, 9.563, 21.79], [4.584, 10.096, 12.543], [2.824, 6.043, 18.341], [7.583, 7.766, 11.76], [6.527, 10.175, 13.559], [2.705, 0.392, 16.495], [4.224, 3.119, 13.762], [9.74, 9.213, 17.824], [7.867, 3.395, 14.291], [2.772, 2.27, 15.478], [5.809, 6.21, 15.56], [1.238, 2.934, 13.404], [9.409, 6.358, 15.659], [7.044, 6.154, 19.182], [0.161, 9.832, 13.387], [4.87, 7.591, 17.325], [3.655, 6.227, 15.309], [2.168, 0.46, 19.653], [8.006, 5.966, 13.696], [7.815, 1.207, 19.294], [8.846, 2.801, 18.543], [4.734, 7.952, 19.952], [0.629, 0.919, 17.469], [8.588, 0.078, 12.545]]}, "run_times": ["melt and quench of 2 cells with the learned potential PET-MAD, 64 runs (167 atoms): 2,068 to 5,262 s each on 4 vCPUs (AMD EPYC, Intel Xeon).", "r²SCAN relaxation in VASP, 128 runs (167 atoms): 1,281 to 13,931 s each on 16 vCPUs (AMD EPYC, Intel Xeon).", "HSE06 single point in VASP, 4 runs (167 atoms): 1,666 to 3,541 s each on 16 vCPUs (AMD EPYC, Intel Xeon)."]}